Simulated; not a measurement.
{"formula": "Mn5Fe3", "space_group": "Cmmm", "property": "electric field gradients and quadrupole couplings", "method": {"name": "r²SCAN", "program": "dft", "known_error": "In our tests on 74 crystals, none a known magnet or with a U, 83 quadrupole couplings lay typically 10% from the measured ones, but small ones can be far off, and in four salts with nearly degenerate d orbitals Fe's Mössbauer splittings were mostly 1.6 to 3 times too large."}, "notes": ["The gradients are for atoms at rest. Vzz is the tensor's principal value of largest size. A coupling is the size of eQVzz/h, for the isotope's tabulated quadrupole moment Q (Stone, IAEA, INDC(NDS)-0833, 2021). A site's number counts its element's sites in the structure's order.", "The gradients are those of the magnetic state, whose order, uneven filling of the orbitals or slight distortion can give a site a gradient or an asymmetry that the structure's symmetry forbids. Where it makes a site's atoms differ, the largest is given. An NQR line leaves out the hyperfine field of that order, which would split it.", "The remaining notes are on the crystal's structure and ground state.", "r²SCAN puts the magnetic metals Cr, Fe and Co too low in energy beside many of their compounds, so one that has been made can seem unstable, most of all where that element is among its competing phases.", "r²SCAN can give a metal moments that are too large, or that the real one lacks, and can choose the wrong order.", "r²SCAN's large moments on Mn made several metals' volumes over 5% too large in our tests."], "caution": "Some of these results are doubtful; see the notes after them.", "values": {"sites": {"Mn1": {"Vzz_1e21_V_per_m2": -2.34, "asymmetry": 0.3, "Vzz_axis": "along a", "isotope": "55Mn", "quadrupole_coupling_size_MHz": 18.7, "highest_NQR_line_MHz": 5.51}, "Mn2": {"Vzz_1e21_V_per_m2": -3.28, "asymmetry": 0.6, "Vzz_axis": "at 86° to its shortest bond (to Mn)", "isotope": "55Mn", "quadrupole_coupling_size_MHz": 26.2, "highest_NQR_line_MHz": 7.41}, "Mn3": {"Vzz_1e21_V_per_m2": -0.31, "asymmetry": 0.36, "Vzz_axis": "along b", "isotope": "55Mn", "quadrupole_coupling_size_MHz": 2.49, "highest_NQR_line_MHz": 0.728}, "Fe1": {"Vzz_1e21_V_per_m2": 2.66, "asymmetry": 0.87}, "Fe2": {"Vzz_1e21_V_per_m2": -4.39, "asymmetry": 0.13}}}, "structure": {"cell": {"a": 7.511, "b": 7.818, "c": 3.449}, "sites": [["Mn", "2a", 0, 0, 0], ["Mn", "4e", 0.25, 0.25, 0], ["Mn", "4j", 0, 0.2441, 0.5], ["Fe", "2b", 0.5, 0, 0], ["Fe", "4h", 0.2629, 0, 0.5]], "relaxed_in": "r²SCAN", "starting_structure": "a calculated one from the Alexandria database"}, "ground_state": {"method": "r²SCAN", "program": "dft", "energy_above_hull_meV_per_atom": 71, "magnetic_order": "ferrimagnetic"}, "notes_on_the_results": {"notes": ["By Löwdin's projections, Mn1's d orbitals hold 5.77 electrons, and dxy + dx²−y² − (dxz + dyz)/2 − dz² is −0.04, with z along the axis of Vzz; Mn2's d orbitals hold 5.79 electrons, and dxy + dx²−y² − (dxz + dyz)/2 − dz² is −0.06, with z along the axis of Vzz; Mn3's d orbitals hold 5.51 electrons, and dxy + dx²−y² − (dxz + dyz)/2 − dz² is +0.04, with z along the axis of Vzz. These counts move charge from anions to cations, so they compare only between sites with like neighbours, and to about 0.03 electron. A positive imbalance makes Vzz more positive, but uneven p orbitals, which aren't counted, often outweigh it.", "At Fe1 and Fe2, a coarser mesh of k-points may change the gradient by up to a quarter, or by 0.04 × 10²¹ V/m² where it is small.", "Where the asymmetry is near 1, Vzz's sign and axis say little."]}, "run_times": {"this_property": ["r²SCAN single point with electric field gradients, 2 runs (8 atoms, spin-polarised): 51 s (1,872 k-points) and 1.8 min (3,872 k-points) on 16 vCPUs (AMD EPYC).", "r²SCAN single point (8 atoms, 900 k-points, spin-polarised): 36 s on 16 vCPUs (AMD EPYC).", "Together these used 52 vCPU-minutes."]}}